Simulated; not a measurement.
{"formula": "C11H11NO5Zn", "space_group": "P2_1", "property": "refractive index and optical absorption", "method": {"name": "r²SCAN+rVV10 by independent particles, moved to HSE06's gap, without excitons, local fields, phonons or spin–orbit coupling", "program": "dft", "known_error": "In our tests on 54 crystals with direct gaps over 1.2 eV, it missed the refractive index measured below the gap by 3% on average, while Abbe numbers were about a quarter too high, and absorption near the edge was often only half the measured."}, "notes": ["Local fields would lower the index and the absorption most for light polarised perpendicular to its layers. In our tests on four layered semiconductors, that index less the one within the layers was 0.2 to 0.6 too high, so a large birefringence may be half the real one, and a small one many times too small or of the wrong sign.", "Coordinates of k are in the reciprocal axes of the conventional cell.", "The remaining notes are on the crystal's structure and ground state.", "The gap in r²SCAN+rVV10 is typically 20 to 30% too narrow, by our tests."], "values": {"refractive_index_at_long_wavelengths": 1.68, "electronic_permittivity": 2.83, "refractive_index_at_589_nm": 1.71, "refractive_index_at_589_nm_by_polarisation": {"along b": 1.64, "at 31° from a": 1.66, "at 17° from c": 1.84}, "birefringence_at_long_wavelengths": 0.174, "birefringence_at_589_nm": 0.196, "abbe_number": 31, "onset_of_direct_absorption_at_1_per_μm_eV": 5.14, "onset_above_band_gap_eV": 0.07, "onset_of_direct_absorption_at_10_per_μm_eV": 5.22, "direct_absorption_at_589_nm_per_μm": 0, "efficiency_of_an_ideal_solar_cell_0.5_μm_thick_by_direct_absorption_percent": 0.0}, "structure": {"cell": {"a": 8.218, "b": 6.269, "c": 11.155, "beta": 103.94}, "sites": [["N", "2a", 0.2625, 0.0006, 0.1694], ["H", "2a", 0.0434, 0.535, 0.4658], ["H", "2a", 0.1311, 0.4954, 0.2683], ["H", "2a", 0.2636, 0.0782, 0.9856], ["H", "2a", 0.3031, 0.3285, 0.1503], ["H", "2a", 0.3192, 0.8804, 0.2267], ["H", "2a", 0.3853, 0.043, 0.6292], ["H", "2a", 0.4849, 0.1864, 0.2265], ["H", "2a", 0.4125, 0.1609, 0.8173], ["H", "2a", 0.4576, 0.7844, 0.9622], ["H", "2a", 0.4803, 0.0092, 0.4367], ["H", "2a", 0.4475, 0.4538, 0.9143], ["Zn", "2a", 0.0147, 0.9687, 0.1708], ["C", "2a", 0.1386, 0.421, 0.4574], ["C", "2a", 0.1418, 0.7822, 0.9883], ["C", "2a", 0.1423, 0.3088, 0.672], ["C", "2a", 0.1893, 0.3992, 0.3482], ["C", "2a", 0.2073, 0.2917, 0.5588], ["C", "2a", 0.2816, 0.9382, 0.0458], ["C", "2a", 0.311, 0.2489, 0.3393], ["C", "2a", 0.3495, 0.2025, 0.2171], ["C", "2a", 0.3318, 0.1444, 0.551], ["C", "2a", 0.3841, 0.1249, 0.4423], ["C", "2a", 0.452, 0.8375, 0.0543], ["O", "2a", 0.0176, 0.7596, 0.0354], ["O", "2a", 0.0111, 0.4232, 0.6635], ["O", "2a", 0.1575, 0.6821, 0.8939], ["O", "2a", 0.2113, 0.2137, 0.7698], ["O", "2a", 0.4678, 0.6655, 0.1389]], "relaxed_in": "r²SCAN+rVV10", "starting_structure": "a measured one from the Crystallography Open Database"}, "ground_state": {"method": "r²SCAN+rVV10", "program": "dft", "energy_above_hull_meV_per_atom": 170, "magnetic_order": "none"}, "notes_on_the_results": {"notes": ["Every transition is moved up by 0.99 eV, which makes the least direct gap 5.12 eV, as in HSE06. The band gap in HSE06 is 5.07 eV, and without phonons nothing is absorbed between the two.", "The transition across r²SCAN+rVV10's least direct gap, at the zone-boundary point k = (0, 0, 0.5), is forbidden or nearly so: its Kane energy 2|p|²/m is under 0.01 eV. The first transition at that point whose mean Kane energy is 1 eV or more lies 0.38 eV higher. But absorption is strong just above that gap, so the transition across the least direct gap doesn't describe the edge.", "The polarisations' onsets lie close together: their spread, from where one reaches 1 per μm to where all do, is 0.06 eV.", "Up to 12 eV, the mean ε₂, smoothed by 0.1 eV, has peaks of 4.7 at 5.5 eV, 3.7 at 6.3 eV and 2.3 at 8.1 eV.", "The onsets share the error of HSE06's gap. In our tests on crystals other than halides to which it gave 4 to 6 eV, HSE06 missed 14 measured band gaps by 0.4 eV on average, nearly always too narrow, and 28 edges of absorption by as much, either way.", "The remaining notes are on the crystal's structure and ground state.", "Its volume ends 6% smaller than in the measured structure from which it began. The calculation leaves out thermal and zero-point expansion."]}, "run_times": {"this_property": ["HSE06 single point with band energies (58 atoms, 12 k-points, bands at 6 k-points): 36 s on 16 vCPUs (AMD EPYC).", "r²SCAN+rVV10 single point with independent-particle optics (58 atoms, 36 k-points, 18-point k-mesh for the optics, 239 bands, k·p interpolation between the k-points): 44 s on 16 vCPUs (AMD EPYC).", "r²SCAN+rVV10 single point with independent-particle optics (58 atoms, 36 k-points, 1 k-point for the optics, 87 empty bands): 36 s on 16 vCPUs (AMD EPYC).", "Together these used 31 vCPU-minutes."]}}